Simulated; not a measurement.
{"formula": "Fr2NaTbI6", "space_group": "Fm-3m", "property": "band gap", "method": {"name": "HSE06, without phonons or spin–orbit coupling, but for the values that name the coupling", "program": "our DFT code", "known_error": "In our tests on ten ionic halides to which it gave 4 to 6 eV, HSE06 was 1.1 to 2.6 eV narrower than the measured band gap."}, "notes": ["Real 4f levels can lie within the gap, and absorb light below it.", "The remaining notes are on the crystal's structure and ground state.", "Nearly all the compounds of Fr from which the hull is built are copies of like elements' compounds, so a missing competing phase is likelier than usual.", "Tb is calculated as trivalent, with its 4f electrons held in the core, so their moment and levels are left out. Its PAW file is pslibrary's, regenerated with an added f projector that was set by agreement with VASP.", "The ground state's values with spin–orbit coupling are our DFT code's without it, plus the changes that VASP finds in r²SCAN, since our DFT code can't add it with our PAW files that hold 4f electrons in the core."], "caution": "The crystal's structure or ground state is in some doubt; see the notes after the results.", "values": {"band_gap_eV": 4.19, "gap_type": "direct", "valence_top_at": "Γ", "conduction_bottom_at": "Γ", "least_direct_gap_eV": 4.19, "band_gap_with_spin_orbit_eV": 3.94, "least_direct_gap_with_spin_orbit_eV": 3.94}, "structure": {"cell": {"a": 12.147}, "sites": [["Fr", "8c", 0.25, 0.25, 0.25], ["Na", "4a", 0, 0, 0], ["Tb", "4b", 0.5, 0.5, 0.5], ["I", "24e", 0.2528, 0, 0]], "relaxed_in": "r²SCAN+rVV10", "starting_structure": "a guess, made by putting other elements into another crystal's structure, with its cell estimated from like compounds, by learned potentials and a fit to DFT's volumes"}, "ground_state": {"method": "r²SCAN+rVV10", "program": "our DFT code", "energy_above_hull_meV_per_atom": 4, "band_gap_eV": 3.59, "band_gap_with_spin_orbit_eV": 3.34, "magnetic_order_without_4f_moments": "none"}, "notes_on_the_results": {"notes": ["The gap with spin–orbit coupling is HSE06's, less the 0.25 eV that the coupling takes from the gap in VASP's r²SCAN on this structure. That is only an estimate, and may be too wide, since VASP's band edges weren't searched for. The least direct gap with it is estimated in the same way. The coupling can't be added in our DFT code, since our PAW files with 4f electrons in the core are only scalar-relativistic.", "The remaining notes are on the crystal's structure and ground state.", "The ground state's band edges weren't searched for again with spin–orbit coupling, so its gap with that may be too wide."]}, "run_times": {"this_property": ["Our DFT code, HSE06 single point with band energies (10 atoms, 16 k-points, bands at 2 k-points): 82 s on 32 vCPUs (Intel Xeon)."]}}